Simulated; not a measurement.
{"material": "amorphous Hf₆₀Ti₄₀ oxide", "nominal_atomic_percent": {"Hf": 20.0, "O": 66.67, "Ti": 13.33}, "how_its_cells_were_made": "The learned potential PET-MAD-S 1.6 cooled 6 melts of about 100 atoms (starting temperature 4100 to 4400 K) at 89 to 97 K/ps, with its pressure corrected to DFT's, to 45% of their starting temperature, and then to 300 K in a few ps. VASP, in r²SCAN+rVV10 without spin, then relaxed each glass's atoms and volume at 0 K. Springs kept the hot anions from pairing. So fast a quench leaves more disorder than a real glass has, and the composition may really crystallise or unmix.", "cell": "Number 5 of 6. One cell's values scatter about the glass's.", "atoms_in_the_cell": {"Hf": 20, "O": 68, "Ti": 14}, "structure": {"method": "A learned potential's quench, last relaxed in r²SCAN+rVV10 by our DFT code.", "cubic_cell_side_angstrom": 10.624, "positions_angstrom": {"Hf": [[8.22, 1.58, 9.96], [1.19, 4.94, 6.8], [6.63, 2.46, 4.06], [5.7, 7.49, 6.69], [2.54, 7.46, 8.73], [7.5, 9.25, 0.7], [0.94, 10.33, 9.6], [10.23, 10.42, 1.99], [0.91, 0.78, 4.7], [4.2, 9.64, 0.77], [1.03, 2.73, 1.47], [6.69, 0.54, 6.59], [5.01, 2.61, 0.65], [4.98, 6.54, 1.18], [10.26, 4.41, 9.53], [9.32, 3.62, 4.59], [0.59, 8.69, 6.37], [8.4, 8.91, 8.21], [9.9, 1.75, 7.22], [8.2, 4.29, 1.59]], "O": [[0.94, 0.88, 0.67], [4.02, 3.11, 9.53], [7.51, 10.28, 9.61], [3.54, 2.77, 7.12], [4.6, 0.78, 10.36], [10.51, 5.25, 5.24], [5.99, 7.83, 3.09], [4.62, 0.35, 7.22], [8.38, 2.5, 3.09], [6.65, 1.82, 8.28], [6.11, 10.14, 1.92], [10.52, 9.17, 0.36], [8.77, 8.75, 2.32], [3.52, 6.47, 10.31], [8.57, 0.47, 1.05], [8.55, 0.15, 7.29], [7.49, 6.86, 7.56], [7.98, 6.85, 4.62], [0.31, 1.63, 2.98], [2.84, 4.86, 5.6], [4.28, 3.32, 4.26], [2.67, 9.15, 10.07], [10.56, 7.68, 4.38], [5.63, 8.35, 0.21], [0.24, 6.85, 1.82], [2.24, 6.69, 3.77], [3.07, 2.16, 1.91], [4.35, 7.36, 7.96], [1.95, 9.42, 4.95], [1.68, 4.31, 2.88], [4.62, 8.82, 5.32], [0.19, 2.57, 5.45], [3.87, 10.21, 2.93], [4.58, 5.74, 3.02], [8.44, 7.92, 10.05], [2.47, 9.24, 7.41], [6.58, 9.23, 7.24], [0.47, 0.26, 6.58], [2.91, 1.05, 4.96], [3.61, 7.96, 1.84], [9.95, 5.65, 7.8], [9.23, 8.24, 6.35], [10.56, 9.0, 8.37], [9.73, 3.04, 0.48], [7.36, 9.62, 4.69], [5.99, 2.84, 6.01], [5.61, 0.72, 4.66], [8.67, 3.25, 8.6], [4.44, 4.53, 0.82], [8.23, 2.04, 5.73], [6.99, 2.96, 0.39], [9.15, 5.52, 0.2], [1.46, 4.05, 10.56], [9.98, 10.17, 4.13], [1.38, 9.47, 2.45], [5.53, 1.97, 2.47], [6.86, 5.86, 1.61], [8.17, 4.52, 6.12], [0.74, 6.59, 9.74], [5.49, 5.92, 5.41], [10.04, 1.06, 9.15], [5.67, 4.55, 7.74], [1.43, 6.99, 6.96], [0.53, 3.38, 7.91], [7.07, 4.39, 3.6], [2.25, 1.03, 8.76], [2.61, 5.24, 8.3], [9.71, 4.73, 2.9]], "Ti": [[6.4, 6.12, 3.82], [10.14, 7.28, 0.19], [4.46, 3.97, 6.3], [3.15, 4.91, 3.76], [3.11, 4.68, 9.96], [0.42, 6.13, 3.43], [3.9, 1.55, 3.44], [8.85, 8.58, 4.17], [3.88, 1.5, 8.55], [3.46, 10.01, 6.1], [5.8, 9.58, 3.64], [2.56, 8.55, 3.26], [7.07, 3.52, 7.44], [8.82, 6.25, 6.48]]}}, "density": {"method": "The volume that VASP's r²SCAN+rVV10 gave after the learned potential's quench.", "known_error": "It was 4% from the measured density (root mean square) in 45 oxide glasses and dense films.", "g_per_cm3": 7.38}, "thermal_conductivity": {"method": "Calculated by the harmonic theory of Allen and Feldman, in r²SCAN+rVV10 without spin, by our plane-wave PAW DFT code. That relaxed the cell's atoms again at its volume, to 0.003 eV/Å, and found its force constants by perturbation theory, at 500 eV and Γ. They were interpolated to 4×4×4 wavevectors, with the long-ranged forces of the Born charges. A mode's diffusivity sums its couplings to the others by the heat flux, and we gave that sum's delta function a Gaussian's standard deviation of 1.2 meV, which is four spacings of the lower half of the modes. The modes have Bose–Einstein statistics, and the structure is frozen at every temperature. Anharmonicity, the long free paths of sound waves, any electrons' heat and a film's interfaces are left out.", "known_error": "It usually reads low, and it failed its check on films. For about 55 bulk oxide glasses at room temperature, it gave a median 0.8 of the measured value, and 0.65 to 1.1 for eight in ten. About a quarter of those were measured as diffusivities, which we multiplied by our own heat capacities. For 19 oxide and nitride films the median was 0.8 too, but that range was 0.5 to 1.6, and it predicted the changes between one laboratory's films no better than assuming none. In–Zn and In–Ga–Zn oxides read 0.45 to 0.75, and no oxide of Hf or Zr could be checked. Other temperatures are nearly unchecked, and the cold values can be much lower still, as Si₃N₄'s was at 100 K.", "at_300_k_w_per_m_k": 0.949, "along_x_y_and_z_at_300_k_w_per_m_k": [0.923, 0.998, 0.925], "by_temperature_w_per_m_k": {"100 K": 0.427, "150 K": 0.62, "200 K": 0.766, "250 K": 0.872, "300 K": 0.949, "400 K": 1.05, "500 K": 1.1, "600 K": 1.13}}, "dielectric_response": {"method": "Perturbation theory in r²SCAN+rVV10 by our DFT code, on a shifted 2×2×2 mesh, with the ions' part from the harmonic modes at Γ. One soft mode can dominate that part in a cell.", "known_error": "These weren't themselves checked against measurements. In 356 oxide cells both constants were a median 2% above those of a method in VASP, whose static constant erred by about 25% against measured oxides. That one was 1.6 to 1.8 times too high for five of nine films with much La or Zr, and only 0.4 to 0.6 of the four highest measured constants, those of Nb₂O₅, SrTa₂O₆, LaLuO₃ and a bismuth borate.", "electronic_dielectric_constant": 4.88, "static_dielectric_constant": 25.3, "mean_born_charges_e": {"Hf": 5.27, "O": -2.57, "Ti": 4.95}}, "run_times": ["r²SCAN+rVV10 relaxation, perturbation theory with a field and Allen–Feldman sums in our DFT code (102 atoms): 847 s on 16 vCPUs (AMD EPYC)."]}